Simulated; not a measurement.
{"formula": "AgRuTeO6", "space_group": "P-31c", "property": "magnetic ordering temperature, exchange couplings and magnons", "method": {"name": "r²SCAN linear response, with a classical Monte Carlo", "program": "The DFT code and UppASD 6.0.2", "known_error": "On insulators it came within a fifth of the measured ordering temperature for 10 of 16 in our first test, but within a quarter for only 3 of 11 in a second, where it gave 0.5 to 5 times the measured one."}, "notes": ["These values belong to the calculated collinear order, which may well not be the real one, and another order would have others.", "The spins are turned slightly, with all the electrons free to relax, and the energy is mapped on E = −Σ J e·e over pairs of unit vectors, so a positive J favours parallel spins.", "The response is on a k-mesh of 64 points, with 372 empty bands and a smearing of 0.05 eV.", "The model leaves out anisotropy, which can hold a collinear order against a small gain.", "The Curie–Weiss temperature is much rougher than an ordering temperature, and can have the wrong sign where couplings compete.", "A coupling's neighbours are the number of such pairs that an atom of its first site has, on average.", "With the same couplings, quantum spins S would have mean-field and Curie–Weiss temperatures (S + 1)/S times as large as these classical ones.", "The values leave out spin–orbit coupling.", "The remaining notes are on the crystal's structure and ground state.", "The magnetic orders were compared without spin–orbit coupling, which is strong on Ru, and can change which is lowest.", "r²SCAN can choose the wrong magnetic order, or give one to a crystal that really has none."], "caution": "Some of these results are doubtful; see the notes after them.", "structure": {"cell": {"a": 5.192, "c": 10.003}, "sites": [["Ag", "2b", 0, 0, 0], ["Ru", "2c", "1/3", "2/3", 0.25], ["Te", "2d", "2/3", "1/3", 0.25], ["O", "12i", -0.0016, 0.372, 0.1432]], "relaxed_in": "r²SCAN", "starting_structure": "a calculated one from the Alexandria database"}, "values": {"neel_temperature_K": null, "mean_field_temperature_K": null, "curie_weiss_temperature_K": -268, "model_keeps_the_order": false, "magnon_bandwidth_meV": null, "mean_spins_with_what_they_induce_μB": {"Ru": 2.79}, "chief_couplings": [{"pair": "Ru–Ru", "distance_Å": 5.19, "neighbours": 6, "spins": "67% opposed", "J_meV": -10.4}, {"pair": "Ru–Ru", "distance_Å": 5.83, "neighbours": 4, "spins": "opposed", "J_meV": -0.8}, {"pair": "Ru–Ru", "distance_Å": 5.83, "neighbours": 2, "spins": "parallel", "J_meV": -0.3}, {"pair": "Ru–Ru", "distance_Å": 7.81, "neighbours": 6, "spins": "parallel", "J_meV": -0.6}]}, "ground_state": {"method": "r²SCAN", "program": "dft", "energy_above_hull_meV_per_atom": 0, "magnetic_order": "antiferromagnetic"}, "notes_on_the_results": {"notes": ["In this calculation it is an insulator. That is judged on a k-mesh, between whose points so narrow a gap may close. The moment on O (0.12 μB) counts as induced, and not as a spin.", "All of one atom's couplings add up to: Ru +20.3 meV. In such a sum each counts as positive where it favours this order. The model fades them out between 7 and 14 Å, and each sum is of the faded ones, though the chief couplings are given whole. Pairs that the crystal's symmetry relates have different couplings in this order, which no Heisenberg model on a rigid lattice would give. One cause may be that the order strains the cell, so that the pairs' lengths differ from those listed by up to 0.02 Å. The couplings are therefore averaged, and then add up to: Ru +18.8 meV. In the model, parallel spins lie 44 meV per spin above this order, with the structure held.", "Cooled in UppASD, the model ends in a spiral or canted state, 6.4 meV per spin below this order. That gain is 40.4% of the cooled state's energy. In that state the Ru–Ru pairs at 5.19 Å that are parallel in this order have a mean cosine of −0.50, and the Ru–Ru pairs at 5.19 Å that are opposed in this order have a mean cosine of −0.50. That is for the averaged couplings. With those that were calculated, a small turn lowers this order's energy markedly, so a canted state or another order may lie lower.", "In a classical Monte Carlo (UppASD) the cooled state orders at 35 K, against 122 K in mean field. Since that state isn't the collinear order that was calculated, neither of its temperatures is given as a value. Couplings from small turns may not hold so far from the calculated order, so they suggest only that turning some spins would lower it. In two directions or three the order has next to no stiffness against a slow twist, since its couplings are weak there, or cancel. The Monte Carlo's figure then rests on what little holds the order together, and on the shape of the sample that was simulated, so it isn't given as a value. Whether and where the real crystal orders would also depend on quantum fluctuations and on the anisotropy, which is left out.", "The remaining notes are on the crystal's structure and ground state.", "A non-collinear magnetic order, of which none was calculated, is likely to be lower.", "In its magnetic order, a distortion shifts atoms by up to 0.02 Å, which is averaged out in the structure that is given.", "The ground state's band edges weren't searched for again with spin–orbit coupling, so its gap with that may be too wide.", "Without a U, the gap in r²SCAN of a compound with moments on an open d shell can be several times too narrow."]}, "run_times": {"this_property": ["r²SCAN single point (36 atoms, 45 k-points, spin-polarised, light settings): 17 s on 16 vCPUs (AMD EPYC).", "r²SCAN single point with exchange couplings (36 atoms, 64 k-points, spin-polarised): 37 min on 16 vCPUs (AMD EPYC).", "UppASD, classical Heisenberg Monte Carlo temperature scan with the model's ground state (4 spins and 208 couplings per cell, supercells of some thousands of spins): 2.4 min on 16 vCPUs (AMD EPYC).", "Together these used 11 vCPU-hours."]}}